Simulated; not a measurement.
{"formula": "Ag6SiO4(SeO4)", "space_group": "I4_1/amd", "property": "point defect", "of": {"defect": "Sr on Ag's site", "site": ["Ag", "8e", 0, 0.25, 0.111]}, "method": {"name": "HSE06 supercell at one k-point, with the atoms held where r²SCAN left them after a search in PBEsol, and corrected for its size", "program": "VASP 6.6.1, with our DFT code for the band gap and the permittivities, and pydefect 0.10.1 for the correction", "known_error": "Twenty donors' levels were 0.13 eV from measured ones on average, but the eight deeper than 0.1 eV were 0.3 off and the worst 1.2; those tests had no host whose gap r²SCAN closes."}, "notes": ["Charges from +1 to −1 were calculated, in a supercell of 64 atoms whose images lie 9.9 Å apart. There, at one mean-value k-point, away from Γ, VASP relaxed eleven defect structures with PBEsol, and then, with r²SCAN, the best at each charge that the defect held. A relaxation stops, often at its first step in the second functional, once it is predicted to gain under 4 meV more in the first or 8 meV in the second, and that gain is counted. One that runs out of steps may have up to 50 meV left. The size correction (after Kumagai and Oba) uses a static permittivity of 8.2 to 9.0 by axis, from our DFT code's perturbation theory with r²SCAN. That functional gives this crystal next to no gap, so the permittivity is a rough one, from a coarse k-mesh that avoids the points of high symmetry. Of two sites it is on the one that is lowest at a charge of +1, by 0.42 eV in PBEsol. Its other charges were started only there, and on another site its levels may differ.", "A shallow level's depth isn't the hybrid's own, since the model takes its mass and permittivity from the study in r²SCAN.", "The remaining notes are on the crystal's structure and ground state.", "r²SCAN puts Cu's and Ag's filled d levels too high, so such a compound's gap is typically 0.8 to 1.5 eV too narrow, and can close."], "caution": "Some of these results are doubtful; see the notes after them.", "values": {"host_band_gap_eV": 0.81, "stable_charges": [1, 0], "transition_levels": [{"charges": "+1/0", "above_valence_band_eV": 0.65, "below_conduction_band_eV": 0.16, "kind": "shallow donor"}]}, "structure": {"origin_choice": 2, "cell": {"a": 7.024, "c": 18.122}, "sites": [["Ag", "8e", 0, 0.25, 0.111], ["Ag", "16f", 0.2022, 0, 0], ["Si", "4a", 0, 0.75, 0.125], ["Se", "4b", 0, 0.25, 0.375], ["O", "16h", 0, 0.057, 0.4268], ["O", "16h", 0, 0.0577, 0.8231]], "relaxed_in": "r²SCAN", "starting_structure": "a guess, made by putting other elements into another crystal's structure, and relaxing or resizing it with learned potentials"}, "ground_state": {"method": "r²SCAN", "program": "our DFT code", "energy_above_hull_meV_per_atom": 0, "magnetic_order": "none"}, "notes_on_the_results": {"notes": ["VASP then ran HSE06 on two of the defect's structures and on the perfect cell, with the atoms held. Those are the states that were stable in r²SCAN or might become so, and the hybrid hasn't tested any other charge. The valence-band top is the perfect cell's highest level, moved by r²SCAN's step from its k-point to the true top, and the gap of 0.8 eV is HSE06's by our DFT code.", "As the Fermi level rises through the gap, the defect's charge goes from +1 to 0. (+1/0) is shallow: no deeper state of its electron was found, and a hydrogen-like model with a calculated band mass of 0.88 free-electron masses binds it by roughly 0.16 eV. No negative state was found to be stable in the gap.", "Counting from the valence-band top, the study from r²SCAN's energies, in the same gap, has (+1/0) shallow, about 0.16 eV from the conduction-band bottom by a hydrogen-like model.", "At a charge of +1, it has 4 O at 2.44 to 2.46 Å, where Ag had 4 O at 2.47 Å.", "In HSE06 some of the charge is in a band at a charge of 0, so that state is left out.", "At a charge of −1 the extra electrons spread widely from each of the search's usual starting structures that settled in PBEsol, whose conduction band lies too low. So four distorted starting structures were relaxed again at a k-point where that band lies 0.59 eV higher. None gave a settled structure with those electrons localised in the gap. A DX centre isn't ruled out.", "These further numbers aren't settled. A state at a charge of 0 isn't counted, since some of the charge is in a band. If it is counted, then by HSE06's own states, at +1 and 0, (+1/0) lies 0.25 eV inside the conduction band. The energy of so spread an electron depends on the cell. At its one k-point, the perfect crystal's lowest empty level lies 0.51 eV above the conduction-band bottom, and the electron gains up to 0.15 eV by exchange with itself.", "With so narrow a gap in r²SCAN the bands are far from parabolic, so the band mass is rough, and so is a shallow level's depth. Only the nearest neighbours are listed, so longer bonds may be left out.", "In r²SCAN the crystal's bands meet or nearly do, so its step to the valence-band top is rough."]}, "run_times": {"this_property": ["Our DFT code, r²SCAN single point (32 atoms, 32 k-points): 19 s on 4 vCPUs (AMD EPYC).", "Our DFT code, HSE06 single point, 2 runs (32 atoms, 32 k-points): 2.8 to 3.0 min each on 16 vCPUs (AMD EPYC).", "Our DFT code, HSE06 single point with band energies (32 atoms, 32 k-points, bands at 3 k-points): 2.7 min on 32 vCPUs (AMD EPYC).", "Our DFT code, r²SCAN single point with band energies (32 atoms, 75 k-points, bands at 4 k-points): 11 s on 16 vCPUs (AMD EPYC).", "Our DFT code, r²SCAN DFPT permittivity and Born charges with their ground state (32 atoms, 3×3×3 k-mesh): 12 min on 16 vCPUs (AMD EPYC).", "Our DFT code, r²SCAN DFPT Γ-point phonons with their ground state (32 atoms, 3×3×3 k-mesh): 43 min on 16 vCPUs (AMD EPYC).", "pydefect, finite-size charge corrections, 11 runs: 2 to 3 s each on 4 vCPUs (AMD EPYC), summing to 25 s.", "Its runs, timed or not, include those on the perfect crystal, and the semilocal search for the defect's structures."]}}